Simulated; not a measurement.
{"formula": "NbTeSe4", "space_group": "C2/c", "property": "relaxed structure and formation energy", "method": {"name": "r²SCAN+rVV10", "program": "our DFT code", "known_error": "On layered crystals in our tests, it missed measured formation enthalpies by 0.08 eV per atom and volumes by 1.9% on average. Its competing phases and elements may have used any of our builds. Put on one zero, their energies agreed within 0.13 meV per atom in nine of ten, but about one magnetic run in fifty ended in another state."}, "notes": ["A learned potential took the relaxation's first steps, and DFT finished it. No distortion of lower symmetry was looked for, except any that an order of spins or orbitals brings, so the crystal may be unstable against one.", "The values with spin–orbit coupling rest on a further run, with no atom moved. All the others leave it out.", "The hull is built from a list of measured and predicted phases of these elements, in the same method. Most of those were relaxed by a learned potential and then loosely by DFT, which in a few left the potential's cell as it was.", "In our tests the cohesive energies of 22 transition metals missed by 0.4 eV per atom on average, and a compound carries its elements' errors in proportion.", "The states at the Fermi level are averaged over about 0.1 eV.", "A label such as Se1 counts that element's sites, in the structure's order.", "The formation energy is relative to bcc Nb, trigonal Te and trigonal Se.", "Our list of phases has no other structure of this formula, so none was compared."], "values": {"formation_energy_eV_per_atom": -0.47, "energy_above_hull_meV_per_atom": 70, "cohesive_energy_eV_per_atom": 3.82, "band_gap_eV": 0.0, "states_at_fermi_level_per_eV_per_atom": 0.39, "unenhanced_sommerfeld_coefficient_mJ_per_K2_per_mol_of_atoms": 0.91, "density_g_per_cm3": 5.9, "volume_Å3_per_atom": 25.17, "magnetic_order": "none", "formation_energy_with_spin_orbit_eV_per_atom": -0.473, "band_gap_with_spin_orbit_eV": 0.0, "states_at_fermi_level_with_spin_orbit_per_eV_per_atom": 0.37, "dimensions_of_bonding": 2, "is_polar": false, "nearest_neighbours_Å": {"Se–Se": 2.58, "Nb–Se": 2.62, "Te–Se": 2.83}, "neighbours": {"Nb": "8 Se at 2.62 to 2.69 Å and 2 Nb at 3.17 Å", "Te": "2 Se at 2.83 Å (117° apart) and 2 Te at 3.25 Å", "Se1": "1 Se at 2.58 Å and 2 Nb at 2.62 and 2.64 Å", "Se2": "1 Se at 2.58 Å, 2 Nb at 2.67 and 2.69 Å and 1 Te at 2.83 Å"}, "lowest_mixture_of_other_formulas": [{"formula": "NbSe3", "space_group": "P2_1/m", "share_of_atoms": 0.444, "formation_energy_eV_per_atom": -0.801, "structure_is_from": "the Materials Project"}, {"formula": "Nb2Se9", "space_group": "P-1", "share_of_atoms": 0.306, "formation_energy_eV_per_atom": -0.589, "structure_is_from": "the Materials Project"}, {"formula": "Te2Se", "space_group": "C2", "share_of_atoms": 0.25, "formation_energy_eV_per_atom": -0.019, "structure_is_from": "our own calculations"}], "energy_above_that_mixture_meV_per_atom": 70}, "structure": {"cell": {"a": 9.019, "b": 11.196, "c": 6.347, "beta": 109.49}, "sites": [["Nb", "4e", 0, 0.0011, 0.25], ["Te", "4e", 0, 0.4694, 0.25], ["Se", "8f", 0.0681, 0.1799, 0.5327], ["Se", "8f", 0.2164, 0.1009, 0.1034]], "relaxed_in": "r²SCAN+rVV10", "before_relaxation": {"source": "a calculated one from the Alexandria database", "space_group": "C2/c", "cell": {"a": 9.219, "b": 12.45, "c": 6.201, "beta": 109.37}, "sites": [["Nb", "4e", 0, 0.0005, 0.25], ["Te", "4e", 0, 0.4695, 0.25], ["Se", "8f", 0.0596, 0.1673, 0.53], ["Se", "8f", 0.2188, 0.0906, 0.1079]]}}, "repeats": [{"of": "relaxation and ground state", "report": ["VASP relaxed NbTeSe₄ again in r²SCAN+rVV10, from our DFT code's structure but with its own starting spins, with VASP's own PAW files and energies of the elements. Our DFT code's values are in brackets.", "It has space group C2/c, with a = 9.041 Å (9.019 Å), b = 11.205 Å (11.196 Å), c = 6.358 Å (6.347 Å), β = 109.57° (109.49°), and no atom shifted by more than 0.007 Å within the cell.", "Formation energy: −0.470 eV per atom (−0.470).", "Volume: 25.29 Å³ per atom (25.17).", "Gap: 0.00 eV (0.00)."], "run_times": {"this_calculation": ["The learned potential PET-OMat, finite-difference Hessian to precondition DFT's relaxation, 2 runs (12 atoms): 10 to 12 s each on 4 vCPUs (Intel Xeon)."]}}], "notes_on_the_results": {"notes": ["Through its 8 Se, Nb shares faces with 2 Nb. That count leaves out Te.", "The strongest bonds, judged by their lengths, form layers, and the shortest contact between those is Se–Se at 3.48 Å.", "No lower state came from starting with parallel spins."]}, "run_times": {"relaxation_and_ground_state": ["The learned potential PET-MAD, first guess at the structure, which DFT may not use (12 atoms): 17 s on 4 vCPUs (AMD EPYC).", "Our DFT code, r²SCAN+rVV10 single point (12 atoms, 30 k-points, spin-polarised): 20 s on 4 vCPUs (AMD EPYC).", "Our DFT code, r²SCAN+rVV10 single point, 3 runs (12 atoms, 120 k-points, light settings): from 8 s to 14 s (spin-polarised) on 16 vCPUs (AMD EPYC), summing to 34 s.", "Our DFT code, r²SCAN+rVV10 relaxation, 2 runs (12 atoms): 33 s (150 k-points, 10 steps) and 47 s (288 k-points, 11 steps) on 16 vCPUs (AMD EPYC).", "Our DFT code, r²SCAN+rVV10 single point with band energies (12 atoms, 160 k-points, bands at 222 k-points): 22 s on 16 vCPUs (AMD EPYC).", "Our DFT code, r²SCAN+rVV10 single point with density of states (12 atoms, 75 k-points, 600-point k-mesh for the density of states): 14 s on 16 vCPUs (AMD EPYC).", "Our DFT code, r²SCAN+rVV10+SOC single point with density of states (12 atoms, 75 k-points, 600-point k-mesh for the density of states): 49 s on 16 vCPUs (AMD EPYC).", "Together these used 56 vCPU-minutes."]}}